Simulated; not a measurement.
{"formula": "Ca5Ga2Sb6", "space_group": "Pbam", "property": "point defect", "of": {"defect": "O on Sb's site", "site": ["Sb", "4h", 0.0242, 0.4002, 0.5]}, "method": {"name": "r²SCAN+rVV10 supercell at one k-point, searched from several starting structures in PBEsol, corrected for its size, and set against HSE06's band edges", "program": "VASP 6.6.1, with our DFT code for the band edges and the permittivity, and pydefect 0.10.1 for the correction"}, "notes": ["O₂ is taken as no richer than at 1000 K and 1 bar, and all else is at 0 K.", "Only the nearest neighbours are listed, so longer bonds may be left out.", "The remaining notes are on the crystal's structure and ground state.", "The ground state's band edges weren't searched for again with spin–orbit coupling, so its gap with that may be too wide. The ground state's two gaps alone don't show whether spin–orbit coupling has inverted the bands."], "caution": "Some of these results are doubtful; see the notes after them.", "values": {"host_band_gap_eV": 0.37, "stable_charges": null, "transition_levels": [{"charges": "0/-1", "above_valence_band_eV": null, "below_conduction_band_eV": null}], "formation_energy_with_fermi_level_at_valence_band_top_eV": {"0": null, "-1": 1.42}, "formation_energy_with_fermi_level_in_mid_gap_eV": null, "growth_for_these_energies": {"favours_the_defect": "most", "chemical_potentials_from_elements_at_0_K_eV": {"O": -4.48, "Sb": -0.19}, "in_equilibrium_with": ["solid GaSb from the Materials Project", "solid CaO from the Materials Project", "solid Ca₄Sb₂O from the Materials Project"]}}, "structure": {"cell": {"a": 12.056, "b": 13.959, "c": 4.439}, "sites": [["Ca", "2a", 0, 0, 0], ["Ca", "4g", 0.0914, 0.2475, 0], ["Ca", "4g", 0.1726, 0.516, 0], ["Ga", "4h", 0.1704, 0.7113, 0.5], ["Sb", "4g", 0.1624, 0.8219, 0], ["Sb", "4h", 0.0242, 0.4002, 0.5], ["Sb", "4h", 0.1553, 0.0922, 0.5]], "relaxed_in": "r²SCAN+rVV10", "starting_structure": "a calculated one from the Materials Project"}, "ground_state": {"method": "r²SCAN+rVV10", "program": "our DFT code", "energy_above_hull_meV_per_atom": 0, "magnetic_order": "none"}, "notes_on_the_results": {"notes": ["Charges from +1 to −1 were calculated, in a supercell of 78 atoms whose images lie 12.1 Å apart. There, at one mean-value k-point, away from Γ, VASP relaxed twelve defect structures with PBEsol, and then, with r²SCAN+rVV10, the best at each charge that the defect held. A relaxation stops, often at its first step in the second functional, once it is predicted to gain under 4 meV more in the first or 8 meV in the second, and that gain is counted. One that runs out of steps may have up to 50 meV left. The size correction (after Kumagai and Oba) uses a static permittivity of 17 to 21 by axis, from our DFT code's perturbation theory with r²SCAN. That functional gives this crystal a direct gap of only 0.14 eV, so the permittivity is a rough one, from a coarse k-mesh that avoids the points of high symmetry. Of three sites it is on the one that is lowest at a charge of +1, by 0.64 and 1.35 eV in PBEsol. Its other charges were started only there, and on another site its levels may differ.", "Aligned by the mean electrostatic potential, HSE06's valence-band top lies 0.13 eV below r²SCAN+rVV10's, and its conduction-band bottom 0.14 eV above r²SCAN+rVV10's, whose gap is 0.09 eV with the supercell's settings. These values leave out spin–orbit coupling, which narrows the ground state's gap by 0.04 eV. Unless it is said below, a deep level stays put while those edges move, so its depth changes by that edge's shift.", "At a charge of −1, it has 1 Ga at 1.90 Å and 2 Ca at 2.19 Å, where Sb had 1 Ga at 2.82 Å, 1 Sb at 2.85 Å and 4 Ca at 3.18 to 3.28 Å (of which 2 Ca are now 4.30 Å away and 1 Sb is now 3.75 Å away), and lies 1.3 Å off the site.", "By a count of its electrons it could be a donor, but no run at a positive charge gave a state that is counted. r²SCAN's valence band lies above HSE06's, and may cover a donor level. So any level near that band may be wrong, and a positive charge may be stable. The hole at a charge of 0 may then be deep, so that charge's energy and levels aren't settled. That charge may be the lowest in mid-gap, so the energy there isn't settled.", "These numbers aren't settled, and are only for information. The charges that came out stable are 0 and −1. With the Fermi level at the valence-band top, the formation energy came out at 1.40 eV at a charge of 0. Counted from the valence-band top, the runs put the level (0/−1) at 0.02 eV. In mid-gap the formation energy came out at 1.23 eV.", "The remaining notes are on the crystal's structure and ground state.", "In r²SCAN+rVV10, a gap as narrow as this crystal's is often half the real one, or less."], "on_the_method": {"known_error": "Twenty donors' levels were 0.15 eV from measured ones on average, but the seven deeper than 0.1 eV were 0.4 off and the worst 1.4; formation energies were 0.5 eV off for Schottky and Frenkel pairs, nearly all in halides, and a like calculation of neutral oxygen vacancies was 0.8 eV off."}}, "run_times": {"this_property": ["Our DFT code, r²SCAN single point (26 atoms, 12 k-points): 32 s on 4 vCPUs (AMD EPYC).", "Our DFT code, r²SCAN single point (26 atoms, 81 k-points): 24 s on 16 vCPUs (AMD EPYC).", "Our DFT code, r²SCAN single point with band energies, 4 runs (26 atoms, 40 k-points): from 21 s (bands at 7 k-points) to 43 s (bands at 71 k-points) on 16 vCPUs (AMD EPYC), summing to 1.8 min.", "Our DFT code, HSE06 single point with band energies, 3 runs (26 atoms, 12 k-points): from 6.2 min (bands at 3 k-points) to 8.9 min (bands at 6 k-points) on 32 vCPUs (AMD EPYC), summing to 22 min.", "Our DFT code, r²SCAN single point with band energies (26 atoms, 32 k-points, bands at 4 k-points): 18 s on 16 vCPUs (AMD EPYC).", "Our DFT code, r²SCAN DFPT permittivity and Born charges with their ground state (26 atoms, 12 k-points): 11 min on 16 vCPUs (AMD EPYC).", "Our DFT code, r²SCAN DFPT Γ-point phonons with their ground state (26 atoms, 12 k-points): 43 min on 16 vCPUs (AMD EPYC).", "pydefect, finite-size charge corrections, 11 runs: 2 to 3 s each on 4 vCPUs (AMD EPYC), summing to 27 s.", "Its runs, timed or not, include those on the perfect crystal, and any on an element, but not those behind its hull of competing phases."]}}